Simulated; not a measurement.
{"formula": "CuHg2GaTe4", "space_group": "I-42m", "property": "refractive index and optical absorption", "method": {"name": "r²SCAN+rVV10 by independent particles, moved to HSE06's gap, without excitons, local fields, phonons or spin–orbit coupling", "program": "dft"}, "notes": ["The remaining notes are on the crystal's structure and ground state.", "r²SCAN+rVV10 puts Cu's and Ag's filled d levels too high, so such a compound's gap is typically 0.6 to 1.1 eV too narrow, and can close."], "caution": "Some of these results are doubtful; see the notes after them.", "structure": {"cell": {"a": 6.215, "c": 12.687}, "sites": [["Cu", "2a", 0, 0, 0], ["Hg", "4d", 0, 0.5, 0.25], ["Ga", "2b", 0, 0, 0.5], ["Te", "8i", 0.245, 0.245, 0.1118]], "relaxed_in": "r²SCAN+rVV10", "starting_structure": "a calculated one, made by putting other elements into a structure from the Materials Project or the Crystallography Open Database and relaxing it with the learned potential PET-OMat"}, "values": {"refractive_index_at_589_nm": null, "onset_of_direct_absorption_at_1_per_μm_eV": null}, "ground_state": {"method": "r²SCAN+rVV10", "program": "dft", "energy_above_hull_meV_per_atom": 13, "magnetic_order": "none"}, "notes_on_the_results": {"notes": ["The unshifted direct gap is under 0.15 eV. The dipoles grow as one over that gap, and a shift doesn't shrink them, so the absorption near the edge can be far too high. So none of the figures in these notes is given as a value.", "Optical spectrum by independent particles, in the DFT code with r²SCAN+rVV10, without excitons, local fields, phonons or spin–orbit coupling. Every transition is moved up by 0.51 eV, which makes the least direct gap 0.59 eV, as in HSE06. That is also its band gap.", "The transition across r²SCAN+rVV10's least direct gap, at Γ, is allowed: its Kane energy 2|p|²/m is 6.95 eV, as a mean over polarisations (10 across c and 0.00 along c). That is summed over the 2 transitions within about 0.03 eV of the lowest. Another strong one lies only 0.14 eV higher, and isn't counted.", "Averaged over polarisations, absorption reaches 1 per μm (10⁴ cm⁻¹) at 0.62 eV, which is 0.02 eV above the band gap of 0.59 eV, and 10 per μm at 1.86 eV. At 589 nm (2.10 eV) it is 22 per μm.", "Some polarisation reaches 1 per μm at 0.60 eV, and at 0.78 eV all of them do, a spread of 0.17 eV. By axis, it is first reached at 0.60 eV across c and 0.78 eV along c.", "Up to 8 eV, the mean ε₂ has peaks of 13 at 2.3 eV and 11 at 5.0 eV.", "With the ions held, the mean permittivity is 11.92 in the static limit, for a long-wave index of 3.45 and a birefringence of 0.052. At 589 nm the mean refractive index is 4.28 (4.29 across c and 4.25 along c), with a birefringence of 0.036. That photon's energy lies above the direct gap, so the index there is the real part of a complex one, and can change fast with the wavelength. The mean index doesn't rise from 656 nm to 486, where it is 3.96 and 3.18, so it has no Abbe number.", "Sunlight (AM1.5G) offers 62.5 mA/cm² above the band gap of 0.59 eV, of which a film 500 nm thick on a mirror, with no reflection at its front, absorbs 60.5. With only the radiative loss of a perfect absorber with that gap, the film's efficiency would be 18.1%.", "The shift exceeds the gap that it corrects, so the strength of the absorption near the edge is uncertain. If p, d or f levels of Hg and Te form a band edge, spin–orbit coupling mixes them, which can shrink the spread between polarisations.", "The remaining notes are on the crystal's structure and ground state.", "Another structure of this formula, one from Alexandria in space group I-4, lies 13 meV per atom below the crystal."], "on_the_method": {"known_error": "Our tests don't cover a spectrum that fails its checks."}}, "run_times": {"this_property": ["HSE06 single point, 2 runs (8 atoms, 75 k-points): 38 to 41 s each on 16 vCPUs (AMD EPYC).", "HSE06 single point with band energies (8 atoms, 75 k-points, bands at 3 k-points): 83 s on 16 vCPUs (AMD EPYC).", "r²SCAN+rVV10 single point with independent-particle optics, 2 runs (8 atoms, 245 k-points): 46 s (1 k-point for the optics, 12 empty bands) and 9.2 min (44 empty bands) on 4 vCPUs (AMD EPYC).", "Together these used 83 vCPU-minutes."]}}